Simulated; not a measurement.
{"formula": "Bi3Mn2O7", "space_group": "Cm", "property": "magnetic ground state among collinear orders", "method": {"name": "r²SCAN+U (U = 1.7 eV on Mn)", "program": "dft", "known_error": "On oxides and halides with a U in our tests, it told rightly whether a magnet has a net moment or is an antiferromagnet in 158 of 184, missed measured ordered moments by 0.3 μB on average, and gave an order to 10 of 11 that really have none. Its competing phases and elements may have used any of our builds. Put on one zero, their energies agreed within 0.13 meV per atom in nine of ten, but about one magnetic run in fifty ended in another state."}, "notes": ["The moments are spins alone, and a site's is that within a sphere whose radius is about 0.4 of its atom's shortest bond.", "A label such as Mn1 counts that element's sites, in the structure's order.", "The values with spin–orbit coupling rest on a further run, with no atom moved and the spins started along c. All the others leave it out.", "In our tests on oxides, the gap in r²SCAN with a U missed measured ones by 0.5 eV on average, and was about as often too wide as too narrow."], "caution": "Some of these results are doubtful; see the notes after them.", "structure": {"cell": {"a": 5.565, "b": 21.711, "c": 5.661, "beta": 88.67}, "sites": [["Bi", "2a", 0, 0, 0], ["Bi", "2a", 0.4276, 0, 0.4891], ["Bi", "4b", 0.4421, 0.1817, 0.5949], ["Bi", "4b", 0.4886, 0.3192, 0.0051], ["Mn", "4b", 0.4529, 0.4041, 0.542], ["Mn", "4b", 0.4749, 0.0977, 0.0751], ["O", "2a", 0.3764, 0, 0.1153], ["O", "2a", 1.0434, 0, 0.5953], ["O", "4b", 0.2576, 0.4137, 0.2479], ["O", "4b", 0.1621, 0.3875, 0.7845], ["O", "4b", 0.1707, 0.0948, 0.8973], ["O", "4b", 0.2989, 0.1, 0.3864], ["O", "4b", 0.3755, 0.2058, -0.0231], ["O", "4b", 0.5374, 0.3062, 0.6272]], "relaxed_in": "r²SCAN+U (U = 1.7 eV on Mn)", "starting_structure": "a calculated one from the Materials Project"}, "values": {"magnetic_order": "antiferromagnetic", "kind_of_order_is_decided_in_this_method": true, "net_moment_μB_per_formula_unit": 0.0, "site_moments_μB": {"Mn1": [4.01, -4.01], "Mn2": [3.4, -3.4], "O7": [0.04, -0.04]}, "with_spin_orbit": {"sizes_of_spin_moments_μB": {"Mn": {"from": 3.4, "to": 4.0}}}, "without_it_on_the_same_k_points": {"sizes_of_spin_moments_μB": {"Mn": {"from": 3.4, "to": 4.01}}}, "list_of_orders": [{"order": "the ground state's order (spins opposed in none of the Mn1–Mn2 pairs at 3.79 Å, none at 3.88 Å, none at 3.98 Å, all of the Mn1–Mn1 pairs at 4.16 Å, all of the Mn2–Mn2 pairs at 4.24 Å and all of the Mn1–Mn2 pairs at 7.16 Å)", "energy_meV_per_magnetic_atom": -10.9}, {"order": "spins opposed in none of the Mn1–Mn2 pairs at 3.79 Å, none at 3.88 Å, none at 3.98 Å, all of the Mn1–Mn1 pairs at 4.16 Å, all of the Mn2–Mn2 pairs at 4.24 Å and none of the Mn1–Mn2 pairs at 7.16 Å", "energy_meV_per_magnetic_atom": -10.4}, {"order": "spins opposed in none of the Mn1–Mn2 pairs at 3.79 Å, none at 3.88 Å, none at 3.98 Å, none of the Mn1–Mn1 pairs at 4.16 Å, none of the Mn2–Mn2 pairs at 4.24 Å and all of the Mn1–Mn2 pairs at 7.16 Å", "energy_meV_per_magnetic_atom": -0.6}, {"order": "parallel spins", "energy_meV_per_magnetic_atom": 0}, {"order": "spins opposed in all of the Mn1–Mn2 pairs at 3.79 Å, all at 3.88 Å, all at 3.98 Å, all of the Mn1–Mn1 pairs at 4.16 Å, all of the Mn2–Mn2 pairs at 4.24 Å and none of the Mn1–Mn2 pairs at 7.16 Å", "energy_meV_per_magnetic_atom": 53}]}, "ground_state": {"method": "r²SCAN+U", "program": "dft", "energy_above_hull_meV_per_atom": 61}, "notes_on_the_results": {"notes": ["By their coarse meshes of k-points, the list's energies can be several meV off.", "The crystal's relaxation moved far from the starting structure.", "Spins are parallel out to 3.98 Å, and opposed in all of the Mn1–Mn1 pairs at 4.16 Å and in none of the Mn1–Mn2 pairs at 4.24 Å. The spins form alternating (010) layers, 4.2 to 6.7 Å apart. The pairs that O bridges at over 140° are Mn–O–Mn at 3.79 to 3.98 Å (143 to 154°), all parallel; Mn–O–Mn at 4.16 Å (148°), all opposed; and Mn–O–Mn at 4.24 Å (149 to 152°), 1/3 opposed.", "This is the lowest state found from 21 collinear starts. The list's distances and energies, per Mn, are from rougher runs with fewer k-points, on the structure relaxed from parallel spins. With the full k-points, and relaxed only where that promised a gain, this state lies 10.9 meV per Mn below parallel spins. Relaxing this order promised next to no gain, so its structure is the one to which the parallel start relaxed. The list leaves out further states, from +5.9 up.", "The electrons with a U may settle in several states, and this is the lowest that a search found in this cell."]}}